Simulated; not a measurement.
{"formula": "BaYAgTe2Se", "space_group": "Cmcm", "property": "relaxed structure and formation energy", "method": {"name": "r²SCAN+rVV10", "program": "dft", "known_error": "On compounds with a large volume per atom in our tests, it missed measured formation enthalpies by 0.06 eV per atom and volumes by 1.7% on average. Its competing phases and elements may have used any of our builds. Put on one zero, their energies agreed within 0.13 meV per atom in nine of ten, but about one magnetic run in fifty ended in another state."}, "notes": ["A learned potential took the relaxation's first steps, and DFT finished it. No distortion of lower symmetry was looked for, except any that an order of spins or orbitals brings, so the crystal may be unstable against one.", "The values with spin–orbit coupling rest on a further run, with no atom moved. All the others leave it out.", "The hull is built from a list of measured and predicted phases of these elements, in the same method. Most of those were relaxed by a learned potential and then loosely by DFT, which in a few left the potential's cell as it was.", "In our tests the cohesive energies of 22 transition metals missed by 0.4 eV per atom on average, and a compound carries its elements' errors in proportion.", "Our list of phases has no other structure of this formula, so none was compared.", "r²SCAN+rVV10 puts Cu's and Ag's filled d levels too high, so such a compound's gap is typically 0.6 to 1.1 eV too narrow, and can close.", "With spin–orbit coupling a gap in r²SCAN+rVV10 is usually too narrow, so it needn't be nearer the real one than the gap without."], "structure": {"cell": {"a": 4.451, "b": 14.774, "c": 10.949}, "sites": [["Ag", "4c", 0, 0.4733, 0.25], ["Ba", "4c", 0, 0.7381, 0.25], ["Y", "4a", 0, 0, 0], ["Te", "8f", 0, 0.3583, 0.0508], ["Se", "4c", 0, 0.0732, 0.25]], "relaxed_in": "r²SCAN+rVV10", "before_relaxation": {"source": "a calculated one from the Open Quantum Materials Database", "space_group": "Cmcm", "cell": {"a": 4.386, "b": 15.12, "c": 10.968}, "sites": [["Ag", "4c", 0, 0.4715, 0.25], ["Ba", "4c", 0, 0.7382, 0.25], ["Y", "4a", 0, 0, 0], ["Te", "8f", 0, 0.3581, 0.05], ["Se", "4c", 0, 0.0737, 0.25]]}}, "values": {"formation_energy_eV_per_atom": -1.607, "energy_above_hull_meV_per_atom": 8, "cohesive_energy_eV_per_atom": 4.51, "band_gap_eV": 1.14, "gap_is_direct": false, "least_direct_gap_eV": 1.61, "density_g_per_cm3": 6.16, "volume_Å3_per_atom": 30.0, "magnetic_order": "none", "formation_energy_with_spin_orbit_eV_per_atom": -1.601, "band_gap_with_spin_orbit_eV": 0.97, "least_direct_gap_with_spin_orbit_eV": 1.44, "dimensions_of_bonding": 3, "is_polar": false, "nearest_neighbours_Å": {"Ag–Se": 2.67, "Ag–Te": 2.77, "Y–Se": 2.94, "Ba–Se": 3.3}, "neighbours": {"Ag": "2 Se at 2.67 Å, 2 Te at 2.77 Å and 4 Y at 3.55 Å [AgSe₂Te₂ tetrahedron, angles 104 to 113°]", "Ba": "2 Se at 3.30 Å and 6 Te at 3.59 Å", "Y": "2 Se at 2.94 Å, 4 Te at 3.11 Å and 4 Ag at 3.55 Å [YSe₂Te₄ octahedron, angles 85 to 95°]", "Te": "1 Ag at 2.77 Å, 2 Y at 3.11 Å and 3 Ba at 3.59 Å", "Se": "2 Ag at 2.67 Å (113° apart), 2 Y at 2.94 Å and 2 Ba at 3.30 Å"}, "shortest_distances_of_other_pairs_Å": {"Ag–Ba": 3.91}, "lowest_mixture_of_other_formulas": [{"formula": "BaYAgTe3", "space_group": "Cmcm", "share_of_atoms": 0.5, "formation_energy_eV_per_atom": -1.493, "structure_is_from": "the Materials Project"}, {"formula": "BaY2Se4", "space_group": "Pnma", "share_of_atoms": 0.292, "formation_energy_eV_per_atom": -2.323, "structure_is_from": "the Materials Project"}, {"formula": "BaAg2Te2", "space_group": "Pnma", "share_of_atoms": 0.208, "formation_energy_eV_per_atom": -0.917, "structure_is_from": "the Materials Project"}], "energy_above_that_mixture_meV_per_atom": 8}, "notes_on_the_results": {"notes": ["Through its 2 Te and 2 Se, Ag shares edges with 3 Ba and 4 Y, and corners with 2 Ag (Ag–Se–Ag 113°) and 4 Ba. Through its 6 Te and 2 Se, Ba shares faces with 2 Ba, edges with 3 Ag, 4 Ba and 6 Y, and corners with 4 Ag and 4 Y. Through its 4 Te and 2 Se, Y shares edges with 4 Ag, 6 Ba and 2 Y, and corners with 4 Ba and 2 Y (Y–Se–Y 137°).", "The formation energy is relative to fcc Ag, bcc Ba, hcp Y (ferromagnetic in r²SCAN+rVV10, unlike the real metal; the moments lower that metal by about 40 meV per Y atom), trigonal Te and trigonal Se.", "No moments survive from a start with parallel spins.", "The band gap is indirect, from Γ to the zone-boundary point k = (0, 1, 0). The least direct gap lies at the zone-boundary point k = (0, 1, 0). Here k is in the reciprocal axes of the conventional cell."]}, "run_times": {"relaxation_and_ground_state": ["The learned potential PET-MAD, first guess at the structure, which DFT may not use (12 atoms): 10 s on 4 vCPUs (Intel Xeon).", "r²SCAN+rVV10 single point, 3 runs (12 atoms): from 10 s (24 k-points) to 25 s (45 k-points, spin-polarised) on 4 vCPUs (AMD EPYC), summing to 54 s.", "r²SCAN+rVV10 relaxation (12 atoms, 45 k-points, 6 steps): 11 s on 16 vCPUs (AMD EPYC).", "r²SCAN+rVV10 single point with band energies (12 atoms, 45 k-points, bands at 62 k-points): 9 s on 16 vCPUs (AMD EPYC).", "r²SCAN+rVV10 single point with band energies, 3 runs (12 atoms, 45 k-points): from 12 s (bands at 7 k-points) to 17 s (bands at 24 k-points) on 4 vCPUs (AMD EPYC), summing to 43 s.", "r²SCAN+rVV10+SOC single point with band energies, 2 runs (12 atoms, 24 k-points): 16 s (bands at 11 k-points) and 21 s (with a search for the band edges over many further k-points) on 16 vCPUs (AMD EPYC).", "Together these used 22 vCPU-minutes."]}}